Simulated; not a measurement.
{"formula": "Ho2Pt", "space_group": "Pnma", "property": "optical response and colour of a metal", "method": {"name": "r²SCAN", "program": "our DFT code", "known_error": "In our tests on 21 metals, its reflectance near 633 nm missed the measured one by 4 percentage points in the median, but by 19 to 28 in copper, TiN and AuAl₂, and in an earlier test by 38 in VN."}, "notes": ["The spectrum is that of independent particles, without local fields or spin–orbit coupling. The free electrons' damping isn't calculated, but taken as 0.1 eV. The transitions between bands are smeared by 0.1 eV, and their lifetimes, which would smooth peaks and dips, are left out.", "A reflectance is a flat surface's at normal incidence, and the colour is that of its mirror reflection in daylight. They and ε are means over polarisations. The film is free-standing and has that mean ε, and the sunlight is AM1.5G. The sphere is far smaller than the wavelength, and a value for a range is a mean over photon energy.", "The 4f electrons of Ho are held in the core, so every transition from or to them is missing.", "The lowest plasmon is taken as the first energy at which ε₁ rises through zero with an ε₂ under 2, or under 5 if that zero is sharp. The strongest peak of energy loss can lie far higher. Over 8 eV ε₁ often grazes zero, so the plasmon can be many eV wide, and another zero could have counted. Its energy hasn't been tested against measurement.", "The remaining notes are on the crystal's structure and ground state.", "Ho is calculated as trivalent, with its 4f electrons held in the core, so their moment and levels are left out. Its PAW file is pslibrary's, regenerated with an added f projector that was set by agreement with VASP.", "The ground state's values with spin–orbit coupling are our DFT code's without it, plus the changes that VASP finds in r²SCAN, since our DFT code can't add it with our PAW files that hold 4f electrons in the core."], "values": {"unscreened_plasma_energy_of_free_electrons_eV": 2.68, "least_unscreened_plasma_energy_over_polarisations_eV": 1.95, "polarisation_of_plasmon_and_onset": "along b", "lowest_plasmon_eV": 13.52, "interband_onset_eV": null, "reflectance_percent": {"450 nm": 45, "550 nm": 53, "633 nm": 51, "650 nm": 50}, "permittivity_at_633_nm": {"ε1": 2.7, "ε2": 18}, "interband_ε2": {"0.5 eV": 70, "0.75 eV": 40, "1 eV": 21, "1.25 eV": 14, "1.5 eV": 14, "2 eV": 18, "3 eV": 7.9, "5 eV": 9.4}, "colour_CIELAB": {"L*": 77, "a*": -5, "b*": 7, "C*": 8}, "sunlight_absorbed_by_an_opaque_piece_percent": 48, "daylight_through_a_10_nm_film_percent": 27, "width_of_hyperbolic_range_eV": 0.0, "absorption_of_a_small_sphere_in_water_um2_per_um3": {"400 to 700 nm": 21, "700 to 1350 nm": 7.5}, "mean_interband_ε2_from_800_to_2500_nm": 28}, "structure": {"cell": {"a": 7.062, "b": 4.743, "c": 8.697}, "sites": [["Ho", "4c", 0.0084, 0.25, 0.1673], ["Ho", "4c", 0.1436, 0.25, 0.5817], ["Pt", "4c", 0.2412, 0.25, 0.9085]], "relaxed_in": "r²SCAN", "starting_structure": "a calculated one from the Materials Project"}, "ground_state": {"method": "r²SCAN", "program": "our DFT code", "energy_above_hull_meV_per_atom": 0, "magnetic_order_without_4f_moments": "none"}, "notes_on_the_results": {"notes": ["The free electrons' plasma energy is 2.68 eV (2.0 along a, 3.3 along b and 2.7 along c). The plasmon is given for light polarised along b, where the crystal conducts best. That polarisation's ε₁ first rises through zero at 1.31 eV, but with an ε₂ of 12 that is too damped to count as a plasmon. The lowest zero that is sharp, or has little loss, is the plasmon at 13.52 eV.", "Up to 8 eV, the mean ε₂ of the transitions between bands has local peaks of 19 at 1.9 eV, 9.9 at 3.9 eV and 10 at 5.2 eV. For light polarised along b, the ε₂ of the transitions between bands is already over 1 at 0.3 eV, the lowest energy that is looked at, so no onset is given. A clear window, in which it stays under 1 just above the plasmon, is looked for only where the plasmon lies under 5 eV.", "At 633 nm, by axis, ε is 6.0 + 19i along a, −1.7 + 17i along b and 3.9 + 19i along c. Depending on the polarisation, it reflects 49% along a, 53% along b and 50% along c, a contrast of 5 points by the unrounded values.", "Between 0.5 and 5 eV, a small sphere of it in water absorbs with its most prominent peak at 3.12 eV, where its cross-section for each volume is 34 μm² per μm³ and ε is −2.0 + 8.1i for the polarisation that absorbs most. By 5 eV that cross-section has risen further, to 43. The sphere's plasmon needs ε₁ near −3.5 and a small ε₂.", "From 2.83 eV to 3.27 eV, ε₁ is negative for one polarisation and positive for another, and that is the widest of several such stretches. But to count as hyperbolic it has to be larger in size than ε₂ in both, and no such range is 0.05 eV wide. Within that stretch it comes nearest at 3.06 eV, where ε is −2.5 + 9.1i along a, 1.5 + 5.4i along b and 0.91 + 7.9i along c."]}, "run_times": {"this_property": ["Our DFT code, r²SCAN single point with independent-particle optics (12 atoms, 200 k-points, 141 empty bands): 46 min on 4 vCPUs (AMD EPYC)."]}}